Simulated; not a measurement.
{"formula": "CaZnPb", "space_group": "P6_3mc", "property": "relaxed structure and formation energy", "method": {"name": "r²SCAN", "program": "our DFT code", "known_error": "On alloys and other crystals with few anions or none in our tests, it missed measured formation enthalpies by 0.05 eV per atom and volumes by 1.5% on average. Its competing phases and elements may have used one too. Put on one zero, their energies agreed within 0.13 meV per atom in nine of ten, but about one magnetic run in fifty ended in another state."}, "notes": ["A learned potential took the relaxation's first steps, and DFT finished it. No distortion of lower symmetry was looked for, except any that an order of spins or orbitals brings, so the crystal may be unstable against one.", "The values with spin–orbit coupling rest on a further run, with no atom moved. All the others leave it out. In our tests on six compounds, our DFT code and VASP differed by 0.01 eV per atom on average in the coupling's effect on the formation energy.", "The hull is built from a list of measured and predicted phases of these elements, in the same method. Most of those were relaxed by a learned potential and then loosely by DFT, which in a few left the potential's cell as it was.", "Without spin–orbit coupling, which lowers free atoms of Tl, Pb, Bi and Po, the cohesive energy is too high.", "The states at the Fermi level are averaged over about 0.1 eV.", "The formation energy is relative to fcc Ca, hcp Zn and fcc Pb.", "The relaxed crystal is itself among the listed phases, one from the Materials Project."], "caution": "Some of these results are doubtful; see the notes after them.", "values": {"formation_energy_eV_per_atom": -0.491, "energy_above_hull_meV_per_atom": 0, "cohesive_energy_eV_per_atom": 2.62, "band_gap_eV": 0.0, "states_at_fermi_level_per_eV_per_atom": 0.1, "unenhanced_sommerfeld_coefficient_mJ_per_K2_per_mol_of_atoms": 0.24, "density_g_per_cm3": 6.98, "volume_Å3_per_atom": 24.79, "magnetic_order": "none", "formation_energy_with_spin_orbit_eV_per_atom": -0.503, "band_gap_with_spin_orbit_eV": 0.0, "states_at_fermi_level_with_spin_orbit_per_eV_per_atom": 0.13, "dimensions_of_bonding": 3, "is_polar": true, "nearest_neighbours_Å": {"Zn–Pb": 2.83, "Ca–Zn": 3.08}, "neighbours": {"Ca": "6 Zn (3 at 3.08 and 3 at 3.64 Å), 6 Pb (3 at 3.20 and 3 at 3.49 Å) and 2 Ca at 3.85 Å", "Zn": "4 Pb (3 at 2.83 and 1 at 3.11 Å) and 6 Ca (3 at 3.08 and 3 at 3.64 Å)", "Pb": "4 Zn (3 at 2.83 and 1 at 3.11 Å) and 6 Ca (3 at 3.20 and 3 at 3.49 Å)"}, "lowest_mixture_of_other_formulas": [{"formula": "CaPb", "space_group": "Cmcm", "share_of_atoms": 0.588, "formation_energy_eV_per_atom": -0.658, "structure_is_by_analogy": true}, {"formula": "Ca4Zn51", "space_group": "R-3", "share_of_atoms": 0.359, "formation_energy_eV_per_atom": -0.196, "structure_is_from": "the Materials Project"}, {"formula": "CaPb3", "space_group": "Pm-3m", "share_of_atoms": 0.052, "formation_energy_eV_per_atom": -0.404, "structure_is_from": "the Materials Project"}], "energy_above_that_mixture_meV_per_atom": -12}, "structure": {"cell": {"a": 4.726, "c": 7.691}, "sites": [["Ca", "2a", 0, 0, 0], ["Zn", "2b", "1/3", "2/3", 0.1861], ["Pb", "2b", "1/3", "2/3", 0.7822]], "relaxed_in": "r²SCAN", "before_relaxation": {"source": "a calculated one from the Materials Cloud three-dimensional crystals database, as copied in the data set Massive Atomic Diversity", "space_group": "P6_3mc", "cell": {"a": 4.703, "c": 7.531}, "sites": [["Ca", "2a", 0, 0, 0], ["Zn", "2b", "1/3", "2/3", 0.1861], ["Pb", "2b", "1/3", "2/3", 0.781]]}}, "notes_on_the_results": {"notes": ["Learned potentials relaxed some other structures of this formula and put them higher, and DFT didn't calculate them, so one may still be lower. The nearest are in space groups Pnma and P6_3/mmc, and are estimated to lie about 20 and 40 meV per atom higher.", "No lower state came from starting with parallel spins.", "It has no gap, as the valence and conduction bands overlap, by at least 0.58 eV.", "With spin–orbit coupling it has no gap, as the valence and conduction bands overlap by at least 0.19 eV. Without it there is none, as they overlap by at least 0.58 eV. The two overlaps come from different k-points, so a change in them needn't all be the coupling's."]}, "run_times": {"relaxation_and_ground_state": ["Our DFT code, r²SCAN single point, 5 runs (6 atoms): from 7 s (75 k-points, spin-polarised) to 11 s (847 k-points) on 4 vCPUs (AMD EPYC), summing to 43 s.", "Our DFT code, r²SCAN relaxation (6 atoms, 320 k-points, 6 steps): 14 s on 4 vCPUs (AMD EPYC).", "Our DFT code, r²SCAN single point with band energies, 2 runs (6 atoms, 405 k-points): 9 s (bands at 17 k-points) and 13 s (bands at 138 k-points) on 4 vCPUs (AMD EPYC).", "Our DFT code, r²SCAN single point with band energies (6 atoms, 405 k-points, bands at 426 k-points): 11 s on 16 vCPUs (AMD EPYC).", "Our DFT code, r²SCAN single point with density of states (6 atoms, 144 k-points, 1,152-point k-mesh for the density of states): 13 s on 4 vCPUs (AMD EPYC).", "Our DFT code, r²SCAN+SOC single point with density of states (6 atoms, 144 k-points, 1,152-point k-mesh for the density of states): 16 s on 16 vCPUs (AMD EPYC).", "Our DFT code, r²SCAN+SOC single point with band energies (6 atoms, 144 k-points, bands at 10 k-points): 19 s on 4 vCPUs (AMD EPYC).", "Together these used 15 vCPU-minutes."]}}